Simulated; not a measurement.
{"formula": "NaAg2SbS4", "space_group": "I-42m", "property": "relaxed structure and formation energy", "method": {"name": "r²SCAN+rVV10", "program": "dft"}, "notes": ["A learned potential took the relaxation's first steps, and DFT finished it. No distortion of lower symmetry was looked for, except any that an order of spins or orbitals brings, so the crystal may be unstable against one.", "The values with spin–orbit coupling rest on a further run, with no atom moved. All the others leave it out.", "The hull is built from a list of measured and predicted phases of these elements, in the same method. Most of those were relaxed by a learned potential and then loosely by DFT, which in a few left the potential's cell as it was.", "In our tests the cohesive energies of 22 transition metals missed by 0.4 eV per atom on average, and a compound carries its elements' errors in proportion.", "The formation energy is relative to bcc Na, fcc Ag, rhombohedral Sb and orthorhombic S₈.", "Our list of phases has no other structure of this formula, so none was compared.", "r²SCAN+rVV10 puts Cu's and Ag's filled d levels too high, so such a compound's gap is typically 0.6 to 1.1 eV too narrow, and can close."], "structure": {"cell": {"a": 6.232, "c": 10.216}, "sites": [["Na", "2a", 0, 0, 0], ["Ag", "4d", 0, 0.5, 0.25], ["Sb", "2b", 0, 0, 0.5], ["S", "8i", 0.2209, 0.2209, 0.3701]], "relaxed_in": "r²SCAN+rVV10", "before_relaxation": {"source": "a calculated one from the Alexandria database", "space_group": "I-42m", "cell": {"a": 6.24, "c": 10.69}, "sites": [["Na", "2a", 0, 0, 0], ["Ag", "4d", 0, 0.5, 0.25], ["Sb", "2b", 0, 0, 0.5], ["S", "8i", 0.2208, 0.2208, 0.3707]]}}, "values": {"formation_energy_eV_per_atom": -0.41, "energy_above_hull_meV_per_atom": 46, "cohesive_energy_eV_per_atom": 3.23, "band_gap_eV": 1.07, "gap_is_direct": false, "least_direct_gap_eV": 1.14, "density_g_per_cm3": 4.09, "volume_Å3_per_atom": 24.8, "magnetic_order": "none", "formation_energy_with_spin_orbit_eV_per_atom": -0.406, "band_gap_with_spin_orbit_eV": 1.07, "least_direct_gap_with_spin_orbit_eV": 1.13, "dimensions_of_bonding": 3, "is_polar": false, "nearest_neighbours_Å": {"Sb–S": 2.36, "Ag–S": 2.53, "Na–S": 2.8}, "neighbours": {"Na": "4 S at 2.80 Å [NaS₄ tetrahedron, angles 103 to 123°]", "Ag": "4 S at 2.53 Å [AgS₄ tetrahedron, angles 104 to 122°]", "Sb": "4 S at 2.36 Å [SbS₄ tetrahedron]", "S": "1 Sb at 2.36 Å, 2 Ag at 2.53 Å and 1 Na at 2.80 Å"}, "lowest_mixture_of_other_formulas": [{"formula": "NaSbS2", "space_group": "C2/c", "share_of_atoms": 0.5, "formation_energy_eV_per_atom": -0.813, "structure_is_from": "the Materials Project"}, {"formula": "AgS2", "space_group": "Pa-3", "share_of_atoms": 0.25, "formation_energy_eV_per_atom": -0.093, "structure_is_by_analogy": true}, {"formula": "Ag2S", "space_group": "P2_1/c", "share_of_atoms": 0.25, "formation_energy_eV_per_atom": -0.107, "structure_is_from": "the Materials Project"}], "energy_above_that_mixture_meV_per_atom": 46}, "notes_on_the_results": {"notes": ["Through its 4 S, Na shares corners with 8 Ag and 4 Sb. Through its 4 S, Ag shares corners with 4 Na, 4 Ag (Ag–S–Ag 121°) and 4 Sb. Through its 4 S, Sb shares corners with 4 Na and 8 Ag.", "No moments survive from a start with parallel spins.", "The band gap is indirect, from the zone-boundary point k = (0.5, 0.5, 0) to Γ. The least direct gap lies at Γ. Here k is in the reciprocal axes of the conventional cell."], "on_the_method": {"known_error": "On compounds with a large volume per atom in our tests, it missed measured formation enthalpies by 0.06 eV per atom and volumes by 1.7% on average. Its competing phases and elements may have used any of our builds. Put on one zero, their energies agreed within 0.13 meV per atom in nine of ten, but about one magnetic run in fifty ended in another state."}}, "run_times": {"relaxation_and_ground_state": ["The learned potential PET-MAD, first guess at the structure, which DFT may not use (8 atoms): 14 s on 4 vCPUs (AMD EPYC).", "r²SCAN+rVV10 single point, 3 runs (8 atoms): from 7 s (32 k-points) to 20 s (200 k-points) on 4 vCPUs (Intel Xeon), summing to 47 s.", "r²SCAN+rVV10 relaxation (8 atoms, 75 k-points, 5 steps): 16 s on 4 vCPUs (Intel Xeon).", "r²SCAN+rVV10 single point with band energies, 2 runs (8 atoms, 75 k-points): 14 s (bands at 14 k-points) and 16 s (bands at 50 k-points) on 4 vCPUs (Intel Xeon).", "r²SCAN+rVV10+SOC single point with band energies (8 atoms, 32 k-points, bands at 9 k-points): 15 s on 4 vCPUs (Intel Xeon).", "Together these used 8.1 vCPU-minutes."]}}